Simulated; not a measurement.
{"formula": "FeH3C4PO4", "space_group": "Cc", "property": "effective masses", "method": {"name": "r²SCAN+rVV10 without spin–orbit coupling or phonons, as the bare bands' conductivity masses, averaged over each edge's carriers at 300 K", "program": "The DFT code and BoltzTraP2 26.3.1"}, "notes": ["A carrier's mass is the harmonic mean over directions.", "The distance to the next band is the least at one k-point, among the states within 0.1 eV of the edge.", "A density-of-states mass gives the effective density of states at 300 K, and can lie under the conductivity mass where a band isn't parabolic.", "Values are capped at 50 mₑ. A heavier mass is only rough, and the interpolation's noise can make it far too light.", "Coordinates of k are in the reciprocal axes of the conventional cell.", "The remaining notes are on the crystal's structure and ground state.", "In a crystal of molecules, the gap in r²SCAN+rVV10 was typically 35 to 45% narrower than by G₀W₀ in our tests."], "caution": "Some of these results are doubtful; see the notes after them.", "structure": {"cell": {"a": 11.562, "b": 6.78, "c": 9.061, "beta": 106.83}, "sites": [["Fe", "4a", 0, 0.1693, 0], ["H", "4a", 0.1412, 0.1979, 0.7535], ["H", "4a", 0.2504, 0.3089, 0.972], ["H", "4a", 0.2303, -0.0044, 0.9341], ["C", "4a", 0.0892, 0.298, 0.1635], ["C", "4a", 0.3756, 0.3326, 0.5754], ["C", "4a", 0.4219, 0.1897, 0.3376], ["C", "4a", 0.4955, 0.4092, 0.983], ["P", "4a", 0.1601, 0.1682, 0.9119], ["O", "4a", 0.1468, 0.3836, 0.2692], ["O", "4a", 0.2943, 0.3355, 0.6241], ["O", "4a", 0.3695, 0.0983, 0.2321], ["O", "4a", 0.4913, 0.2397, 0.9733]], "relaxed_in": "r²SCAN+rVV10", "starting_structure": "a measured one from the Crystallography Open Database"}, "values": {"electron_mass_mₑ": 6.3, "electron_masses_by_direction_mₑ": {"along [10−1]": 2.5, "at 14° from [101]": 17, "along b": 45}, "electron_density_of_states_mass_mₑ": 13, "effective_density_of_conduction_states_at_300_K_per_cm3": 1.2e+21, "conduction_bottom_at": "near k = (0.64, 0, −0.34)", "distance_to_the_next_conduction_band_eV": 0.0, "hole_mass_mₑ": 26, "hole_masses_by_direction_mₑ": {"along b": 12, "at 2° from the normal to the bc plane": 49, "at 2° from c": "over 50"}, "hole_density_of_states_mass_mₑ": 19, "effective_density_of_valence_states_at_300_K_per_cm3": 2.1e+21, "valence_top_at": "zone-boundary point k = (1, 0, 0)", "distance_to_the_next_valence_band_eV": 0.0}, "ground_state": {"method": "r²SCAN+rVV10", "program": "dft", "energy_above_hull_meV_per_atom": 545, "magnetic_order": "none"}, "notes_on_the_results": {"notes": ["Holes, whose edge lies at the zone-boundary point k = (1, 0, 0): 11.8 mₑ along b, 49.3 at 2° from the normal to the bc plane and 91 at 2° from c, with a harmonic mean of 25.8. Their density-of-states mass, with all bands and valleys, is 19.2 mₑ. At the edge's own wavevector, the next band lies 0.04 eV lower. Among the states within 0.1 eV of the edge, that vertical distance falls to zero.", "HSE06 puts the conduction bottom at zone-boundary point k = (0.5, 0.5, −0.5), so the electrons' masses may differ from these.", "The remaining notes are on the crystal's structure and ground state.", "Its volume ends 7% smaller than in the measured structure from which it began. The calculation leaves out thermal and zero-point expansion."], "on_the_method": {"known_error": "We have no test on crystals of molecules or on bands as narrow as its electrons' and holes', whose masses depend strongly on the functional, and whose real carriers often hop as small polarons."}}, "run_times": {"this_property": ["r²SCAN+rVV10 single point with band energies, 6 runs (26 atoms, 30 k-points): from 6 s (bands at 5 k-points) to 59 s (bands at 320 k-points) on 16 vCPUs (AMD EPYC), summing to 3.5 min.", "r²SCAN+rVV10 single point with band energies (26 atoms, 30 k-points, bands at 2 k-points): 13 s on 4 vCPUs (AMD EPYC).", "BoltzTraP2, band interpolation and Boltzmann transport (26 atoms, 10 bands, 564 irreducible k-points): 26 s on 4 vCPUs (Intel Xeon).", "Together these used 58 vCPU-minutes."]}}